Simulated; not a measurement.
{"formula": "Rb2KEuF6", "space_group": "P2_1/c", "property": "magnetic ground state among collinear orders", "method": {"name": "r²SCAN", "program": "dft", "known_error": "On compounds whose moments are Eu's in our tests, it told rightly whether a magnet has a net moment or is an antiferromagnet in 40 of 65, gave a net moment to 25 of the 51 antiferromagnets, and gave moments to all 6 that have no magnetic order. Its competing phases and elements may have used any of our builds. Put on one zero, their energies agreed within 0.13 meV per atom in nine of ten, but about one magnetic run in fifty ended in another state."}, "notes": ["The moments are spins alone, and a site's is that within a sphere whose radius is about 0.4 of its atom's shortest bond.", "r²SCAN puts Eu's filled 4f levels too high, which narrows the gap of a compound of divalent Eu or closes it, and its volume can be 5% too small. It also binds trivalent Eu too weakly, by about 0.6 eV for each Eu atom beyond its usual error, in our test against measurement.", "Beside the open 4f shell of trivalent Ce, Eu or Yb, the gap in r²SCAN usually opens at the 4f levels, and was 4 to 8 times too narrow in our tests on five oxides."], "caution": "Some of these results are doubtful; see the notes after them.", "values": {"magnetic_order": "ferromagnetic", "kind_of_order_is_decided_in_this_method": false, "net_moment_μB_per_formula_unit": 6.0, "magnetisation_T": 0.35, "site_moments_μB": {"Eu": 5.87}}, "structure": {"cell": {"a": 6.553, "b": 6.703, "c": 11.236, "beta": 124.84}, "sites": [["Rb", "4e", 0.2314, 0.0459, 0.7476], ["K", "2a", 0, 0, 0], ["Eu", "2d", 0.5, 0, 0.5], ["F", "4e", 0.1817, 0.1905, 0.451], ["F", "4e", 0.2519, 0.7353, 0.441], ["F", "4e", 0.3716, 0.0471, 0.2708]], "relaxed_in": "r²SCAN", "starting_structure": "a guess, made by putting other elements into another crystal's structure, and relaxing or resizing it with learned potentials"}, "ground_state": {"method": "r²SCAN", "program": "dft", "energy_above_hull_meV_per_atom": 21}, "notes_on_the_results": {"notes": ["The lowest orders that were compared lie within 1 meV per magnetic atom of each other, so in this method the crystal would order only below about 10 K, if at all, unless other pairs of spins couple more strongly.", "Its Eu has a moment of about 6 μB, which marks it as trivalent, or nearly so. The real trivalent ion has no moment in its ground state, since its orbital moment, which is left out here, cancels its spin. r²SCAN also puts its one empty majority-spin 4f level at or just above the Fermi level, which closes any real gap or makes it far too narrow.", "The magnetic order is undecided, since the lowest states are too close to rank with confidence. One of them has opposed spins and no net moment, and the values are for another.", "This is the lowest state found from eight collinear starts. With the full k-points, and relaxed only where that promised a gain, the best other state, in which the share of Eu–Eu pairs that are opposed is 2/3 at 6.55 Å, all at 6.61 Å and none at 6.70 Å, lies within 0.1 meV per Eu of it."]}}